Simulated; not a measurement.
{"material": "Fm-3m Co₂FeAl(110) on Pm-3m HoRh(110)", "family": "joints between two conductors", "design": {"substrate": "HoRh", "film": "Co2FeAl", "fit": 1}, "method": "One abrupt interface between two stoichiometric slabs in vacuum, at 0 K, with the film strained to the substrate. Indices are on the axes of each space group's standard setting. Each crystal was relaxed beforehand in r²SCAN+rVV10 in VASP. The learned potential PET-MAD ranked its faces and endings, and with D3 chose the arrangement, and but for magnetic metals and some other magnets set the film's thinning and inner displacements and each slab's far face, which DFT holds as they are. r²SCAN+rVV10 in our DFT code (PAW, 480 eV, dipole correction) relaxed up to 6 Å on each side of the interface, and the same atoms of each slab alone, for up to three pairs of endings. The values are those of the pair with the highest work of separation less the cost of its two cuts, which is the potential's less what the bare slabs gain in DFT.", "check_against_measurements": {"summary": "The works were compared with published values for 30 pairs. The 6 pairs of solid elements, whose values rest on estimated surface energies, were 0.27 J/m² off (root mean square), but the 24 of a metal on a carbide, nitride or boride, mostly measured as liquid drops and then raised by 28% (the median by which the solid metals' calculated surface energies exceed their liquids' measured surface tensions), were 1.3 J/m² too high on average, and their differences hardly beat predicting none (1.15 against 1.26 J/m²). The work functions of 41 faces, nearly all of elements, were 0.31 eV off, and 0.11 eV too low on average. Works between other compounds, and the distance, are unchecked. About a fifth of the library was added after this comparison: most of its magnets, ordered alloys and semimetals, every crystal of over 24 atoms, and those with Pr, Nd or a noble gas.", "properties": {"work of separation": {"bar": "missed, with an error in a change of 1.18 J/m², against a bar of 0.45 and 1.44 for predicting no change", "least_change_taken_as_resolved": "1.45 J/m²"}, "contact potential": {"bar": "missed, with an error in a change of 0.41 eV, against a bar of 0.30 and 0.82 for predicting no change", "least_change_taken_as_resolved": "0.45 eV"}}}, "known_limit": "Where our DFT code holds a lanthanide's 4f shell in the core, it uses pslibrary's PAW files with an added f projector. That projector was set by agreement with VASP, so a repeat in VASP isn't wholly independent.", "warnings": ["The 4f electrons of Ho are held in the core, as for a trivalent atom, by pslibrary's PAW files with an added f projector that was set by agreement with VASP.", "Nothing tests whether the two crystals would react, or whether this interface could be grown. Other faces, endings or oxygen contents can give very different values."], "substrate": {"formula": "HoRh", "space_group": "Pm-3m", "lattice_lengths_A": [3.374, 3.374, 3.374], "face": "(110)", "cells_in_the_ending": 1, "outer_planes_before_relaxing": "HoRh, HoRh at 2.4 Å", "bare_work_function_eV": 3.75}, "film": {"formula": "Co2FeAl", "space_group": "Fm-3m", "lattice_lengths_A": [5.644, 5.644, 5.644], "face": "(110)", "cells_in_the_ending": 1, "outer_planes_before_relaxing": "Co₂FeAl, Co₂FeAl at 2.0 Å", "note": "The lattice lengths are the unstrained crystal's, and the bare levels the strained film's.", "bare_work_function_eV": 4.78}, "fit": "2 cells of Co₂FeAl(110) on 3 of HoRh(110), with [001] along [1-11], in 48.3 Å² and 78 atoms; the film is strained by +3.6% and +3.6% in the plane and −3.9% along its normal", "values": {"work_of_separation_J_per_m2": 3.22, "shortest_distance_across_A": 2.61, "contact_potential_eV": 1.03}, "standard_errors": {}, "definitions": {"work_of_separation_J_per_m2": "The energy to part the interface into two relaxed slabs, with the film still strained.", "shortest_distance_across_A": "The shortest distance between an atom of the substrate and one of the film.", "contact_potential_eV": "The film's work function less the substrate's, on the bare faces that join."}, "search": ["the learned potential PET-MAD, with D3's dispersion, relaxed 32 placings, and has a work of separation of 3.37 J/m² for this one", "HoRh ends, before relaxing and in one cell of its face, in HoRh, HoRh at 2.4 Å", "Co₂FeAl ends, before relaxing and in one cell of its face, in Co₂FeAl, Co₂FeAl at 2.0 Å", "the potential has no spin, and was given Y in place of Ho, Ni in place of Co and Cr in place of Fe", "in the search, ferromagnetic Co₂FeAl kept its bulk's structure throughout"], "other_endings": [], "bonding": "shortest distance across 2.61 Å (Fe–Rh, the film's atom first); contacts within 1.17 times their covalent radii and 0.7 Å of both atoms' shortest: Fe–Rh 4.1 per nm² at 2.61 Å, Co–Rh 8.3 per nm² at 2.64–2.75 Å, Al–Rh 6.2 per nm² at 2.71–3.03 Å, Co–Ho 8.3 per nm² at 2.75–2.78 Å, Al–Ho 4.1 per nm² at 2.88 Å, Fe–Ho 8.3 per nm² at 3.11–3.19 Å", "structure": {"cell_A": [[3.374, 4.772, 0.0], [-6.748, 4.772, 0.0], [0.0, 0.0, 35.84]], "symbols": "Ho Rh Ho Rh Ho Rh Ho Rh Ho Rh Ho Rh Ho Rh Ho Rh Ho Rh Ho Rh Ho Rh Ho Rh Ho Rh Ho Rh Ho Rh Co Co Fe Al Co Co Fe Al Co Co Fe Al Co Co Fe Al Co Co Fe Al Co Co Fe Al Co Co Fe Al Co Co Fe Al Co Co Fe Al Co Co Fe Al Co Co Fe Al Co Co Fe Al", "substrate_atoms": 30, "positions_from_the_learned_potential_A": [[-3.37, 4.77, 7.05], [-1.68, 7.15, 7.32], [-3.37, 7.16, 9.54], [-1.69, 4.77, 9.45], [-3.37, 4.77, 11.95], [-1.69, 7.16, 11.95], [-3.38, 7.11, 14.45], [-1.69, 4.77, 14.34], [-3.4, 4.42, 16.71], [-2.12, 7.07, 17.17], [-3.37, 9.54, 7.05], [-5.06, 7.15, 7.32], [0.0, 2.38, 9.54], [-5.06, 4.77, 9.45], [0.0, 0.0, 11.95], [1.69, 2.39, 11.95], [0.01, 2.42, 14.46], [-5.07, 4.76, 14.34], [3.36, 4.76, 16.78], [-5.06, 7.12, 16.92], [0.0, 4.77, 7.05], [-1.68, 2.38, 7.32], [0.0, 7.16, 9.54], [1.69, 4.77, 9.45], [0.0, 4.77, 11.95], [-1.69, 2.39, 11.95], [0.0, 7.16, 14.25], [1.69, 4.78, 14.34], [0.01, 5.11, 16.72], [-1.26, 2.46, 17.18], [-2.56, 7.15, 28.79], [-4.25, 4.77, 28.79], [1.65, 2.38, 28.79], [3.34, 4.77, 28.79], [0.81, 1.19, 26.87], [2.5, 3.57, 26.87], [-1.72, 8.34, 26.87], [-3.41, 5.96, 26.87], [-2.56, 7.15, 24.96], [-4.25, 4.77, 24.96], [1.65, 2.38, 24.96], [3.34, 4.77, 24.96], [0.81, 1.19, 23.04], [2.5, 3.57, 23.04], [-1.72, 8.34, 23.04], [-3.41, 5.96, 23.04], [-2.56, 7.15, 21.12], [-4.25, 4.77, 21.12], [1.65, 2.38, 21.12], [3.34, 4.77, 21.12], [0.81, 1.19, 19.2], [2.5, 3.57, 19.2], [-1.72, 8.34, 19.2], [-3.41, 5.96, 19.2], [0.81, 4.77, 28.79], [-0.88, 2.38, 28.79], [-1.72, 4.77, 28.79], [-0.03, 7.15, 28.79], [-2.56, 3.57, 26.87], [-0.88, 5.96, 26.87], [1.65, 5.96, 26.87], [-0.03, 3.57, 26.87], [0.81, 4.77, 24.96], [-0.88, 2.38, 24.96], [-1.72, 4.77, 24.96], [-0.03, 7.15, 24.96], [-2.56, 3.57, 23.04], [-0.88, 5.96, 23.04], [1.65, 5.96, 23.04], [-0.03, 3.57, 23.04], [0.81, 4.77, 21.12], [-0.88, 2.38, 21.12], [-1.72, 4.77, 21.12], [-0.03, 7.15, 21.12], [-2.56, 3.57, 19.2], [-0.88, 5.96, 19.2], [1.65, 5.96, 19.2], [-0.03, 3.57, 19.2]], "relaxed_positions_A": [[-3.37, 4.77, 7.05], [-1.68, 7.15, 7.32], [-3.37, 7.16, 9.54], [-1.69, 4.77, 9.45], [-3.37, 4.77, 11.95], [-1.69, 7.16, 11.95], [-3.39, 7.12, 14.38], [-1.68, 4.77, 14.32], [-3.4, 4.53, 16.65], [-2.02, 7.06, 16.91], [-3.37, 9.54, 7.05], [-5.06, 7.15, 7.32], [0.0, 2.38, 9.54], [-5.06, 4.77, 9.45], [0.0, 0.0, 11.95], [1.69, 2.39, 11.95], [0.02, 2.42, 14.38], [-5.08, 4.75, 14.3], [3.37, 4.77, 16.72], [-5.05, 7.15, 16.8], [0.0, 4.77, 7.05], [-1.68, 2.38, 7.32], [0.0, 7.16, 9.54], [1.69, 4.77, 9.45], [0.0, 4.77, 11.95], [-1.69, 2.39, 11.95], [0.0, 7.16, 14.24], [1.71, 4.8, 14.3], [0.04, 5.01, 16.64], [-1.34, 2.5, 16.91], [-2.58, 7.17, 28.79], [-4.26, 4.78, 28.79], [1.64, 2.4, 28.79], [3.33, 4.78, 28.79], [0.8, 1.2, 26.88], [2.49, 3.59, 26.88], [-1.73, 8.36, 26.88], [-3.42, 5.98, 26.88], [-2.58, 7.17, 24.96], [-4.26, 4.78, 24.96], [1.64, 2.4, 24.96], [3.33, 4.78, 24.96], [0.8, 1.2, 22.99], [2.48, 3.59, 22.99], [-1.73, 8.37, 23.0], [-3.42, 5.98, 23.0], [-2.57, 7.18, 21.04], [-4.26, 4.79, 21.03], [1.64, 2.4, 21.04], [3.33, 4.78, 21.01], [0.84, 1.21, 19.03], [2.44, 3.59, 19.03], [-1.72, 8.39, 19.13], [-3.39, 6.06, 19.09], [0.8, 4.78, 28.79], [-0.89, 2.4, 28.79], [-1.73, 4.78, 28.79], [-0.05, 7.17, 28.79], [-2.58, 3.59, 26.88], [-0.89, 5.98, 26.88], [1.64, 5.98, 26.88], [-0.05, 3.59, 26.88], [0.8, 4.78, 24.96], [-0.89, 2.4, 24.96], [-1.73, 4.78, 24.96], [-0.05, 7.17, 24.96], [-2.57, 3.59, 23.0], [-0.9, 5.97, 23.0], [1.64, 5.97, 23.01], [-0.05, 3.59, 23.0], [0.79, 4.78, 21.02], [-0.89, 2.38, 21.04], [-1.73, 4.78, 21.02], [-0.05, 7.17, 21.08], [-2.65, 3.53, 19.1], [-0.82, 6.04, 19.07], [1.65, 5.95, 19.13], [-0.1, 3.51, 19.09]], "largest_force_eV_per_A": 0.073}, "run_times": ["structure search with the learned potential PET-MAD and D3 (78 atoms): 107 s on 16 vCPUs (AMD EPYC).", "r²SCAN+rVV10 relaxation of a slab in our DFT code, 3 runs (30 to 78 atoms): 40 to 1,511 s each on 16 vCPUs (AMD EPYC).", "r²SCAN+rVV10 single point of a slab in our DFT code, 3 runs (30 to 78 atoms): 20 to 703 s each on 16 vCPUs (AMD EPYC, Intel Xeon)."]}